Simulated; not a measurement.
{"formula": "Zr2Cu", "space_group": "I4/mmm", "property": "surface energy and work function", "of": {"face": "(1 0 1)", "termination": "half a plane of Cu, with Zr at 1.07 Å beneath it as cut"}, "method": {"name": "r²SCAN on a slab", "program": "dft", "known_error": "In our r²SCAN tests, work functions were 0.2 eV too low on average and up to 0.7 (37 faces of 16 crystals), and five elements' mean surface energies within 21% of measurement; compounds' are untested."}, "notes": ["The surface stress is rough: in our test on one face of a metal, it went from 0.8 to 1.9 N/m with the mesh and the thickness.", "The cut leaves half of one plane on each side, and a face that ends in a whole plane can have very different values.", "The slab is bare and stoichiometric. A learned potential (PET-OMat) chose its cut and starting positions, from which r²SCAN relaxed it. A reconstruction may have been missed, and no other thickness was tried."], "caution": "The crystal's structure or ground state is in some doubt; see the notes after the results.", "values": {"surface_energy_J_per_m2": 1.99, "work_function_eV": 3.72, "tensile_surface_stress_averaged_over_directions_N_per_m": 1.8, "outer_atoms_move_out_from_slab_middle_A": {"Cu": -0.2}}, "structure": {"cell": {"a": 3.218, "c": 11.191}, "sites": [["Zr", "4e", 0, 0, 0.3463], ["Cu", "2a", 0, 0, 0]], "relaxed_in": "r²SCAN", "starting_structure": "a measured one from the Crystallography Open Database", "slab": {"atoms": 30, "thickness_A": 15.5, "surface_cell": {"a": 3.22, "b": 11.64, "gamma": 90.0}}}, "ground_state": {"method": "r²SCAN", "program": "dft", "energy_above_hull_meV_per_atom": 0, "magnetic_order": "none"}, "notes_on_the_results": {"notes": ["The cut breaks 21.3 Zr–Cu (2.85 Å), 21.3 Zr–Zr (3.13 to 3.22 Å) and 5.3 Cu–Cu (3.22 Å) bonds per nm², for the two new faces together.", "Another cut of this face gives 2.02 J/m², as the mean of its two sides.", "The remaining notes are on the crystal's structure and ground state.", "Learned potentials relaxed some other structures of this formula and put them higher, and DFT didn't calculate them, so one may still be lower."]}, "run_times": {"this_property": ["The learned potential PET-OMat, first guess at the structure, which DFT may not use (3 atoms): 8 s on 4 vCPUs (AMD EPYC).", "The learned potential PET-OMat, screening and relaxations of candidate slabs, 3 runs (at most 112 atoms): from 26 s (1 face) to 75 s (13 faces) on 16 vCPUs, summing to 2.1 min.", "r²SCAN relaxation in a fixed cell, 5 runs (cell with vacuum): from 13 s (9 atoms, 144 k-points, 5 steps) to 86 s (30 atoms, 48 k-points, 9 steps) on 16 vCPUs (AMD EPYC), summing to 3.5 min.", "r²SCAN single point, 5 runs: from 27 s (6 atoms, 1,836 k-points) to 59 s (15 atoms, 153 k-points, cell with vacuum) on 16 vCPUs (AMD EPYC), summing to 3.3 min.", "r²SCAN single point, 5 runs: from 27 s (3 atoms, 3,468 k-points) to 47 s (3 atoms, 3,213 k-points) on 4 vCPUs (AMD EPYC), summing to 3.1 min.", "Together these used 2.6 vCPU-hours.", "These runs were for 5 cuts of its faces together."]}}